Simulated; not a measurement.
{"formula": "NaYMgWO6", "space_group": "P2_1", "property": "large polarons", "method": {"name": "r²SCAN, by Fröhlich's model and Feynman's solution of it, from the band masses, the Born charges and the vibrations at Γ", "program": "dft", "known_error": "In our tests on six simple semiconductors and halides, the electrons' coupling lay within 20% of the value that follows from measurements in five (listed by Devreese, arXiv:cond-mat/0004497) and was half of it in CuCl (whose measured phonon we took from memory), and holes, edges of d or f bands and compounds of Pb, Bi or Po weren't tested."}, "notes": ["Spin–orbit coupling is left out. Where an edge is made of the levels of W, other than s levels, it can change that carrier's mass severalfold, and the other values change with the mass.", "Masses are in electron masses, at the polar phonons' energy from each band edge, and α is the Fröhlich coupling. The model leaves out short-range forces, which can trap a carrier whatever its α.", "Here k is in the reciprocal vectors of the cell that is given.", "The remaining notes are on the crystal's structure and ground state.", "In a wide-gap oxide of Ti, V, Nb, Ta, Mo or W, the gap in r²SCAN is typically 0 to 15% below the measured edge of absorption, by our tests."], "structure": {"cell": {"a": 5.334, "b": 5.499, "c": 7.782, "beta": 90.32}, "sites": [["Na", "2a", 0.2471, 0, 0.0013], ["Y", "2a", 0.2636, 0.0967, 0.5007], ["Mg", "2a", 0.2499, 0.5414, 0.7527], ["W", "2a", 0.2392, 0.5346, 0.2363], ["O", "2a", 0.0529, 0.2153, 0.778], ["O", "2a", 0.075, 0.2346, 0.2172], ["O", "2a", 0.1469, 0.5009, 0.4955], ["O", "2a", 0.3272, 0.5637, 0.0117], ["O", "2a", 0.4418, 0.8129, 0.3132], ["O", "2a", 0.4665, 0.8375, 0.6868]], "relaxed_in": "r²SCAN", "starting_structure": "a calculated one from the Open Quantum Materials Database"}, "values": {"electron_frohlich_coupling": 4.58, "electron_polaron_binding_meV": 365, "electron_polaron_mass_m_e": null, "hole_frohlich_coupling": null, "hole_polaron_binding_meV": null, "hole_polaron_mass_m_e": null, "mean_longitudinal_polar_phonon_meV": 75}, "ground_state": {"method": "r²SCAN", "program": "dft", "energy_above_hull_meV_per_atom": 0, "magnetic_order": "none"}, "notes_on_the_results": {"notes": ["ε∞ is 3.94 and ε₀ is 15.8, and 1/ε∞ − 1/ε₀, as a mean over directions, is 0.190. The longitudinal polar modes that screen most lie between 53 and 107 meV.", "Electrons, at Γ: the conductivity mass is 3.9, and α uses ⟨√m⟩² = 3.1. Summed over the polar modes, α is 4.58, and with a mean phonon of 75 meV the length √(ħ/2mω) is 4.1 Å. The polaron is bound by 365 meV, and its mass is 14. By direction and band, the masses run from about 1.9 to 8.4 or more, so one mass stands for them only roughly. So heavy a carrier, with so short a length, may really be a small polaron, which this model doesn't describe. The band is no ellipsoid, and by a rough estimate its warping could change the polaron's mass by over a fifth. So the polaron's mass counts as no value. Another valley at the zone-boundary point k = (0.5, 0, −0.5), 0.08 eV further from the gap, is left out. By another interpolation of the bands, summed over the whole zone with any other valleys, the conductivity mass is about 4.5 instead.", "Holes, at the zone-boundary point k = (0, 0, 0.5): the conductivity mass is 7.0, and α uses ⟨√m⟩² = 7.1. Summed over the polar modes, α is 6.94, and with a mean phonon of 75 meV the length √(ħ/2mω) is 2.7 Å. The polaron is bound by 601 meV, and its mass is 140. With the band's anisotropy, the coupling adds to the polaron's mass, to first order, as α = 8.61 would in a round band. By direction and band, the masses run from about 1.1 to 22 or more, so one mass stands for them only roughly. The polaron's binding and mass are unsure, since so strongly coupled a carrier may well trap itself and hop, which a large polaron's model doesn't describe. The conductivity mass and the polaron's mass are unsure, since they depend on how the band is interpolated and averaged between the calculated directions. None of these numbers for the holes counts as a value, since in some directions their band turns back short of the energy at which its mass is fitted, so that the fitted masses jump from one direction to the next, and since in r²SCAN another valley at the zone-boundary point k = (0.5, 0, −0.5), or a flat stretch of the band, lies within 0.05 eV of their edge, and the model leaves that out.", "Each band within 0.12 eV of an edge is calculated out to 0.4 Å⁻¹ from it, and interpolated smoothly between the calculated directions. The conductivity mass is from the carriers' mean squared speed in those bands, by Boltzmann's weights. Their kT is set to two fifths of the phonons' energy, so that a parabolic band's current would be carried at that energy.", "For the coupling and the range of masses, a band is taken as a parabola in each direction, which understates α and the polaron's mass where it flattens further out. Where it doesn't reach the phonons' energy, the parabola is fitted where it comes nearest to that, and is rough. In the coupling, a split-off band counts by its Boltzmann factor at 300 K, or is left out if it's over 0.04 eV away and flat in some direction. A polaron's mass is the conductivity mass times the factor that Feynman's whole solution gives for the ellipsoid that best fits its band."]}, "run_times": {"this_property": ["r²SCAN DFPT Γ-point phonons, permittivity and Born charges with their ground state (20 atoms, 36 k-points, further k-points of its own for the field's response): 2.5 min on 16 vCPUs (Intel Xeon).", "r²SCAN single point with band energies, 2 runs (20 atoms, 36 k-points, bands at 105 k-points): 16 to 22 s each on 16 vCPUs (Intel Xeon).", "r²SCAN single point with band energies, 4 runs (20 atoms, 36 k-points): from 18 s (bands at 5 k-points) to 25 s (bands at 10 k-points) on 4 vCPUs (Intel Xeon), summing to 89 s.", "r²SCAN single point with band energies (20 atoms, 36 k-points, bands at 169 k-points): 2.3 min on 4 vCPUs (Intel Xeon).", "Together these used 65 vCPU-minutes."]}}